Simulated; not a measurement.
{"formula": "Sr3ZnCoO6", "space_group": "C2/c", "property": "surface energy and band edges", "of": {"face": "(0 0 1)", "terminations": ["O, with Sr at 0.46 Å beneath it as cut", "O, with Co at 0.57 Å beneath it as cut"]}, "method": {"name": "r²SCAN+U (U = 2.3 eV on Co) on a slab, with HSE06 for the band edges that are marked so", "program": "dft", "known_error": "Magnets with a gap are untested, and on ten faces of other crystals ionisation energies were on average 0.8 eV too low in r²SCAN and 0.4 eV off in HSE06, and up to 1.7 and 1.1 too low. No slab in those tests had a U."}, "notes": ["The slab was started in the crystal's magnetic order, and no other was tried at the face.", "The band edges are the crystal's own, and leave out the face's states in the gap, which either side may hold.", "The moments are sizes, for each element's outermost atoms, however deep those lie. Each is within a sphere whose radius is about 0.4 of its atom's shortest bond, so a change in that bond at the face changes the value by that alone.", "The cut isn't flat, but goes round some atoms.", "The slab's two sides differ, so its energy and stress are their means, and any pair of numbers is in the order of the terminations.", "The slab is bare and stoichiometric. A learned potential (PET-OMat) chose its cut and starting positions, from which r²SCAN+U relaxed it, with its middle held. A reconstruction may have been missed.", "The remaining notes are on the crystal's structure and ground state.", "The crystal's structure is within 0.1 Å of space group R-3c.", "In our tests on oxides, the gap in r²SCAN with a U missed measured ones by 0.5 eV on average, and was about as often too wide as too narrow.", "r²SCAN+U can choose the wrong magnetic order, or give one to a crystal that really has none.", "With a U, an order of the d orbitals can distort a crystal far more than it really does."], "caution": "Some of these results are doubtful; see the notes after them.", "values": {"mean_surface_energy_J_per_m2": 1.31, "ionisation_energy_eV": [4.84, 6.25], "electron_affinity_eV": [3.18, 4.59], "ionisation_energy_hse06_eV": [5.67, 7.04], "electron_affinity_hse06_eV": [2.8, 4.17], "filled_surface_states_above_valence_top_eV": 0.62, "mean_tensile_surface_stress_averaged_over_directions_N_per_m": 0.1, "outer_atoms_move_out_from_slab_middle_A": [{"O": -0.21}, {"O": 0.07}], "moment_within_spheres_of_topmost_atoms_μB": [{"Co": 0.97}, {"Co": 0.64}], "their_moment_within_spheres_in_the_crystal_μB": [{"Co": 1.01}, {"Co": 1.01}]}, "structure": {"cell": {"a": 9.02, "b": 9.495, "c": 6.632, "beta": 93.65}, "sites": [["Sr", "4e", 0, 0.1143, 0.25], ["Sr", "8f", 0.1827, 0.4318, 0.3858], ["Zn", "4e", 0, 0.7476, 0.25], ["Co", "4c", 0.25, 0.25, 0], ["O", "8f", 0.0702, 0.3441, 0.0441], ["O", "8f", 0.1321, 0.0929, 0.9143], ["O", "8f", 0.2231, 0.3151, 0.7237]], "relaxed_in": "r²SCAN+U (U = 2.3 eV on Co)", "starting_structure": "a measured one from the Crystallography Open Database", "slab": {"atoms": 66, "thickness_A": 19.9, "surface_cell": {"a": 6.55, "b": 6.55, "gamma": 87.1}}}, "ground_state": {"method": "r²SCAN+U", "program": "dft", "energy_above_hull_meV_per_atom": 0, "magnetic_order": "antiferromagnetic", "kind_of_order_is_decided_in_this_method": false}, "notes_on_the_results": {"notes": ["In HSE06 the crystal and the slab may have their open shells in different states, so its band edges are less sure.", "The cut breaks 18.7 Sr–O (2.51 to 2.69 Å), 7.0 Zn–O (2.18 to 2.19 Å) and 4.7 Co–O (1.89 to 1.93 Å) bonds per nm², for the two new faces together.", "In the slab's middle, the orbitals that have a U started from the crystal's own filling. Near its faces they went on from a thinner slab's, which had started from that too. The free atoms were slightly shaken. Some or all of the outer Co ions ended in another filling than the crystal's. The outer ions' other fillings weren't searched, and one may lie lower.", "Another cut of this face gives 1.19 J/m², as the mean of its two sides.", "The remaining notes are on the crystal's structure and ground state.", "The crystal's relaxation began in space group R-3c with 22 atoms in the primitive cell, and didn't keep that symmetry.", "The magnetic order is undecided, since the lowest states are too close to rank with confidence."]}, "run_times": {"this_property": ["The learned potential PET-OMat, first guess at the structure, which DFT may not use (22 atoms): 8 s on 4 vCPUs (AMD EPYC).", "The learned potential PET-OMat, screening and relaxations of candidate slabs, 3 runs (at most 96 atoms): from 1.8 min (1 face) to 5.2 min (14 faces) on 16 vCPUs (AMD EPYC), summing to 9.2 min.", "r²SCAN+U single point, 22 runs (spin-polarised): from 30 s (22 atoms, 4×4×4 k-mesh) to 15 min (110 atoms, 12 k-points, cell with vacuum) on 16 vCPUs (Intel Xeon), summing to 1.7 h.", "r²SCAN+U relaxation in a fixed cell, 13 runs (spin-polarised): from 57 s (22 atoms, 72 k-points, 5 steps) to 9.9 min (110 atoms, 6 k-points, cell with vacuum, 6 steps) on 16 vCPUs (Intel Xeon), summing to 60 min.", "r²SCAN+U single point with band energies, 6 runs (spin-polarised): from 34 s (22 atoms, 30 k-points, bands at 1 k-point) to 16 min (110 atoms, 12 k-points, bands at 17 k-points, cell with vacuum) on 16 vCPUs (Intel Xeon), summing to 46 min.", "HSE06 single point with band energies (22 atoms, 30 k-points, bands at 3 k-points, spin-polarised): 2.4 min on 16 vCPUs (Intel Xeon).", "HSE06 single point, with its SCF unconverged (66 atoms, 4 k-points, spin-polarised, cell with vacuum): 29 min on 16 vCPUs (Intel Xeon).", "HSE06 single point, unfinished (66 atoms, 4 k-points, spin-polarised, cell with vacuum): 5.0 h on 16 vCPUs (Intel Xeon).", "HSE06 single point, 3 runs (44 atoms, 4 k-points, spin-polarised, cell with vacuum): 83 min to 3.2 h each on 16 vCPUs (Intel Xeon), summing to 7.6 h.", "Together these used 268 vCPU-hours.", "These runs were for 5 cuts of its faces together."]}}